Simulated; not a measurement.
{"formula": "Pd5Ga", "space_group": "C2/m", "property": "optical response and colour of a metal", "method": {"name": "r²SCAN", "program": "dft", "known_error": "In our tests on 21 metals, its reflectance near 633 nm missed the measured one by 4 percentage points in the median, but by 19 to 28 in copper, TiN and AuAl₂, and in an earlier test by 38 in VN."}, "notes": ["The spectrum is that of independent particles, without local fields or spin–orbit coupling. The free electrons' damping isn't calculated, but taken as 0.1 eV. The transitions between bands are smeared by 0.1 eV, and their lifetimes, which would smooth peaks and dips, are left out.", "A reflectance is a flat surface's at normal incidence, and the colour is that of its mirror reflection in daylight. They and ε are means over polarisations. The film is free-standing and has that mean ε, and the sunlight is AM1.5G. The sphere is far smaller than the wavelength, and a value for a range is a mean over photon energy.", "The lowest plasmon is taken as the first energy at which ε₁ rises through zero with an ε₂ under 2, or under 5 if that zero is sharp."], "caution": "The crystal's structure or ground state is in some doubt; see the notes after the results.", "structure": {"cell": {"a": 8.854, "b": 4.023, "c": 5.463, "beta": 114.4}, "sites": [["Pd", "2a", 0, 0, 0], ["Pd", "4i", 0.32, 0, 0.6745], ["Pd", "4i", 0.3479, 0, 0.1927], ["Ga", "2c", 0, 0, 0.5]], "relaxed_in": "r²SCAN", "starting_structure": "a calculated one from the Alexandria database"}, "values": {"unscreened_plasma_energy_of_free_electrons_eV": 5.07, "least_unscreened_plasma_energy_over_polarisations_eV": 4.44, "polarisation_of_plasmon_and_onset": "in the direction in which the crystal conducts best", "lowest_plasmon_eV": null, "interband_onset_eV": null, "reflectance_percent": {"450 nm": 57, "550 nm": 61, "633 nm": 64, "650 nm": 65}, "permittivity_at_633_nm": {"ε1": -9.5, "ε2": 19}, "interband_ε2": {"0.5 eV": 83, "0.75 eV": 53, "1 eV": 42, "1.25 eV": 32, "1.5 eV": 26, "2 eV": 18, "3 eV": 11, "5 eV": 5.8}, "plasmonic_quality_−ε1/ε2_at_633_nm": 0.5, "colour_CIELAB": {"L*": 83, "a*": 1, "b*": 4, "C*": 4}, "sunlight_absorbed_by_an_opaque_piece_percent": 33, "daylight_through_a_10_nm_film_percent": 25, "width_of_hyperbolic_range_eV": 0.0, "absorption_of_a_small_sphere_in_water_um2_per_um3": {"400 to 700 nm": 18, "700 to 1350 nm": 4.2}, "mean_interband_ε2_from_800_to_2500_nm": 43}, "ground_state": {"method": "r²SCAN", "program": "dft", "energy_above_hull_meV_per_atom": 25, "magnetic_order": "none"}, "notes_on_the_results": {"notes": ["The free electrons' plasma energy is 5.07 eV (5.4 at 51° from c, 5.4 along b and 4.4 at 27° from a). The plasmon is given for light polarised in the direction in which the crystal conducts best. That polarisation's ε₁ first rises through zero at 7.18 eV, but with an ε₂ of 3.1 that is too damped to count as a plasmon. With such a loss a zero counts only if its width is under a fifth of its energy, and this one's width is 5.43 eV. That polarisation has no plasmon up to 24 eV.", "For light polarised in the direction in which the crystal conducts best, the ε₂ of the transitions between bands is already over 1 at 0.3 eV, the lowest energy that is looked at, so no onset is given.", "At 633 nm, depending on the polarisation, the reflectance runs from 61 to 67%, a contrast of 6 points.", "The absorption of a small sphere of it in water has no strong, clear peak between 0.5 and 5 eV, but rises to 79 μm² per μm³ by 5 eV. The sphere's plasmon needs ε₁ near −3.5 and a small ε₂.", "The remaining notes are on the crystal's structure and ground state.", "The crystal lies 25 meV per atom above another structure of this formula, one built by analogy with a form of Pd₅Al, in space group Pnma."]}, "run_times": {"this_property": ["r²SCAN single point with independent-particle optics (6 atoms, 768 k-points, 384-point k-mesh for the optics, 106 bands, k·p interpolation between the k-points): 2.5 min on 4 vCPUs (Intel Xeon)."]}}